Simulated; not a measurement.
{"formula": "C18H28N4O2S2Si", "space_group": "P-1", "property": "band gap under pressure", "method": {"name": "r²SCAN+rVV10, from cells of slightly less and more volume with the shape and atoms relaxed, at 0 K", "program": "dft", "known_error": "In our tests of r²SCAN on nine mostly stiff crystals without moments, the gap's dE/d ln V was on average 1.0 eV from the measured one and its dE/dP 7 meV per GPa, though a soft crystal's error per GPa can be many times that."}, "notes": ["Its molecules, chains or layers are only weakly bound to one another, so the modulus, and any slope per GPa, is rough.", "The remaining notes are on the crystal's structure and ground state.", "In a crystal of molecules, the gap in r²SCAN+rVV10 was typically 35 to 45% narrower than by G₀W₀ in our tests."], "caution": "Some of these results are doubtful; see the notes after them.", "structure": {"cell": {"a": 6.852, "b": 8.578, "c": 9.112, "alpha": 75.25, "beta": 86.02, "gamma": 81.94}, "sites": [["N", "2i", 0.1375, 0.8166, 0.1194], ["N", "2i", 0.1278, 0.9499, 0.8214], ["H", "2i", -0.0135, 0.5872, 0.8401], ["H", "2i", -0.0048, 0.1587, 0.5637], ["H", "2i", 0.1916, 0.655, 0.6385], ["H", "2i", 0.1973, 0.1825, 0.7623], ["H", "2i", 0.1886, 0.0374, 0.4912], ["H", "2i", 0.2164, 0.2375, 0.494], ["H", "2i", 0.3296, 0.4505, 0.0397], ["H", "2i", 0.3153, 0.8295, 0.5889], ["H", "2i", 0.3518, 0.3781, 0.8714], ["H", "2i", 0.3886, 0.6702, 0.7455], ["H", "2i", 0.4834, 0.2664, 0.03], ["H", "2i", 0.476, 0.8552, 0.3448], ["H", "2i", 0.5056, 0.0175, 0.839], ["H", "2i", 0.4806, 0.0658, 0.3209], ["Si", "1a", 0, 0, 0], ["C", "2i", 0.0183, 0.2968, 0.1327], ["C", "2i", 0.1216, 0.8075, 0.7927], ["C", "2i", 0.1772, 0.2465, 0.0493], ["C", "2i", 0.1549, 0.128, 0.5571], ["C", "2i", 0.205, 0.7057, 0.215], ["C", "2i", 0.2354, 0.0764, 0.7167], ["C", "2i", 0.2603, 0.7397, 0.6831], ["C", "2i", 0.3441, 0.3425, 0.9958], ["C", "2i", 0.4591, 0.0387, 0.7228], ["O", "2i", 0.1954, 0.1071, 0.0127], ["S", "2i", 0.2981, 0.5556, 0.3445]], "relaxed_in": "r²SCAN+rVV10", "starting_structure": "a measured one from the Crystallography Open Database"}, "values": {"gap_slope_with_pressure_meV_per_GPa": -74.7, "gap_slope_with_log_volume_eV": 0.86, "least_direct_gap_slope_with_log_volume_eV": 0.82, "hydrostatic_bulk_modulus_GPa": 11.5}, "ground_state": {"method": "r²SCAN+rVV10", "program": "dft", "energy_above_hull_meV_per_atom": 172, "band_gap_eV": 3.13, "magnetic_order": "none"}, "notes_on_the_results": {"notes": ["With 2% less and more volume (steps of 0.02 in ln V), and the shape and atoms relaxed, the pressure changes by +0.26 and −0.21 GPa, which is a bulk modulus of 11.5 GPa. Each 1% of volume changes a by 0.28%, b by 0.35% and c by 0.36%, and the angles too.", "The r²SCAN+rVV10 gap changes by −18 meV when squeezed and by +17 meV when stretched, so dE/d ln V is 0.86 eV and dE/dP is −74.7 meV per GPa.", "The least direct gap changes by −18 meV when squeezed and by +15 meV when stretched, so its dE/d ln V is 0.82 eV and its dE/dP is −71.2 meV per GPa.", "A slope of under 1 eV in the volume is within the method's error, so even its sign is unsure.", "The remaining notes are on the crystal's structure and ground state.", "Its volume ends 6% smaller than in the measured structure from which it began. The calculation leaves out thermal and zero-point expansion."]}, "run_times": {"this_property": ["r²SCAN+rVV10 relaxation in a fixed cell, 9 runs (55 atoms, 90 k-points): from 18 s (1 step) to 60 s (11 steps) on 16 vCPUs (AMD EPYC), summing to 7.3 min.", "r²SCAN+rVV10 single point with band energies, 3 runs (55 atoms, 24 k-points, bands at 49 k-points): 12 to 24 s each on 16 vCPUs, summing to 49 s.", "Together these used 2.2 vCPU-hours."]}}